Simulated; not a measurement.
{"formula": "KInP2O7", "space_group": "P2_1/c", "property": "lattice thermal conductivity", "of": {"temperature_K": 300}, "method": {"name": "the phonons' Boltzmann equation with three-phonon, four-phonon and isotope scattering, and wave-like tunnelling between branches, on forces from r²SCAN", "program": "The DFT code, phono3py 4.13 and FourPhonon 1.3, with our own scripts for the force constants", "known_error": "In our tests near 300 K, some in PBEsol, crystals that were too anharmonic for this method or had imaginary modes came out at 0.3 to 4 times the measured value."}, "notes": ["An element's sites are numbered in the order in which the structure lists them.", "Wavevectors q are in the reciprocal axes of the conventional cell.", "The remaining notes are on the crystal's structure and ground state.", "The gap in r²SCAN is typically 20 to 30% too narrow, by our tests."], "caution": "Some of these results are doubtful; see the notes after them.", "values": {"conductivity_W_per_m_K": null}, "structure": {"cell": {"a": 7.421, "b": 10.495, "c": 8.462, "beta": 106.81}, "sites": [["K", "4e", 0.1717, 0.1781, 0.0604], ["In", "4e", 0.2351, 0.5983, 0.2576], ["P", "4e", 0.1293, 0.6013, 0.8227], ["P", "4e", 0.4446, 0.6411, 0.6945], ["O", "4e", 0.0109, 0.0027, 0.2156], ["O", "4e", 0.0689, 0.7316, 0.7448], ["O", "4e", 0.1285, 0.5968, 0.999], ["O", "4e", 0.3235, 0.6075, 0.5229], ["O", "4e", 0.3427, 0.5757, 0.8192], ["O", "4e", 0.3586, 0.0846, 0.7611], ["O", "4e", 0.4623, 0.717, 0.2359]], "relaxed_in": "r²SCAN", "starting_structure": "a measured one from the Crystallography Open Database"}, "ground_state": {"method": "r²SCAN", "program": "dft", "energy_above_hull_meV_per_atom": 0, "magnetic_order": "none"}, "notes_on_the_results": {"notes": ["The conductivity isn't settled, since the calculation gives its phonons a mean width of 8.0% of their frequencies, which is too wide for the method, whose limit is 8%. That width may be the method's error, since the crystal has stiff bonds, with phonons up to 1265 cm⁻¹, and where such bonds swing, as in a molecular ion, this method can overstate four-phonon scattering. Without four-phonon scattering, whose calculated rates are unsure once they are so high, the mean width would be 4.8%. The fitted force constants give no imaginary phonon.", "The solution itself came to 0.87 W/(m K), as a mean over directions. That and the figures below may be far off, and count as no values. In our tests, crystals that were too anharmonic mostly came out at 0.4 to 0.9 times their measured conductivities, but CuI at 4 times. The force constants were fitted to the forces in 70 randomly displaced supercells, with Born charges found by perturbation theory with r²SCAN.", "By direction, the solution came to 0.74 W/(m K) along a, 0.88 along b and 0.99 along c.", "The heat capacity is 1.94 MJ/(m³ K). In displacements as large as classical thermal motion's, the cubic forces are 13% of the harmonic ones. The strongest bonds set that figure, which says little of a loosely held atom. Over all the modes, most of which carry little heat, the phonons' widths are on average 8.0% of their frequencies, and would be 4.8% without four-phonon scattering. Four-phonon collisions make 28% of the scattering of those that carry the heat.", "Half of the heat is carried by phonons below 54 cm⁻¹, and nine tenths below 268, in a spectrum that reaches 1265 and whose widest gap runs from 760 to 904. Half is carried by free paths of over 1.8 nm, in modes that hold 1.2% of the heat capacity. Half is carried by phonons that are faster than 2.2 km/s, and half by those that live longer than 0.95 ps. These medians follow whichever modes still carry the heat, so more scattering can raise them.", "By frequency, in steps of 100 cm⁻¹ from zero, the shares of the heat are 67, 19, 5, 2, 2 and 2%, with 3% above 600. By branch, counted from the lowest at each wavevector, the first 6 carry 8, 19, 16, 14, 2 and 1%, and the other 126 together 41%.", "These are the 8 modes with the largest shares of the heat on this mesh of 125 wavevectors, each with its number of equivalent wavevectors, its frequency, speed and lifetime, and their joint share: branch 2 at q = (0, 1/5, 0), ×2, 25 cm⁻¹, 3.8 km/s, 15 ps, 8.2%; branch 4 at q = (1/5, 0, −1/5), ×2, 47 cm⁻¹, 4.3 km/s, 4.9 ps, 5.2%; branch 3 at q = (0, 1/5, 0), ×2, 34 cm⁻¹, 4.9 km/s, 4.7 ps, 4.2%; branch 4 at q = (0, 0, 1/5), ×2, 43 cm⁻¹, 4.4 km/s, 3.0 ps, 3.0%; branch 2 at q = (0, 0, 1/5), ×2, 19 cm⁻¹, 2.5 km/s, 8.0 ps, 2.7%; branch 4 at q = (1/5, 1/5, 0), ×4, 58 cm⁻¹, 3.8 km/s, 1.2 ps, 1.7%; branch 2 at q = (0, 1/5, 1/5), ×4, 32 cm⁻¹, 3.2 km/s, 2.0 ps, 1.7%; branch 1 at q = (0, 1/5, 0), ×2, 16 cm⁻¹, 2.5 km/s, 6.8 ps, 1.6%. The modes nearest Γ also stand for the longer waves that the mesh misses, so their shares, and those of the lowest frequencies, depend on the mesh. The four-phonon rates are sampled at random, so the lifetime and share of a mode that is scattered mostly that way can be far off.", "It would be 28% higher without four-phonon scattering, the same with one isotope of each element, and the same by relaxation times, which treat every collision as resisting the flow. Tunnelling between modes gives 56% of it, or 0.49 W/(m K), which is left out of the shares of the heat above. Our own correction for the longest sound waves, which phono3py's mesh samples poorly, gives 6% of the conductivity. In grains of 100 nm, whose walls scatter every phonon, it is 0.84 W/(m K), or 97% as much. That includes 0.49 W/(m K) of tunnelling, which was calculated again with the walls' scattering added to the modes' widths. Of the heat in those grains, tunnelling aside, half is carried below 58 cm⁻¹ and nine tenths below 279, and the lowest three branches carry 40%. With tunnelling, the conductivity within such a grain is 0.72 W/(m K) along a, 0.82 along b and 0.97 along c. Tunnelling isn't calculated again for the mean values without four-phonon scattering and with one isotope of each element, but is held at 0.49 W/(m K).", "By the fitted force constants, the lowest optical mode at Γ is 36 cm⁻¹, with 74% of its kinetic energy on O (31% on O3 and 17% on O6), 13% on P and 11% on K; and the lowest mode of the waves that double the cell, at q = (1/2, 0, 0), is 36 cm⁻¹, with 80% of its kinetic energy on O (31% on O3 and 16% on O4). Under 40 cm⁻¹ the fit can be off by tens of cm⁻¹, and can hide a weak instability. A mode can be low because its atoms are heavy, so these shares needn't show which atom is held most loosely.", "At 300 K its phonons are strongly damped. Heat then also shifts their frequencies, which is left out, and can change the value by a third or more. The widths and the four-phonon share may be too high, and the conductivity too low, since the crystal has stiff bonds, with phonons up to 1265 cm⁻¹, and where such bonds swing, as in a molecular ion, this method can overstate four-phonon scattering.", "A separate calculation of its harmonic spectrum, by frozen waves, found no imaginary mode at its own wavevectors."]}, "run_times": {"this_property": ["Drawing of randomly displaced supercells: 6 s on 4 vCPUs (Intel Xeon).", "r²SCAN single point, 74 runs: from 9 s (176 atoms, 1 k-point) to 1.7 min (220 atoms, 4 k-points) on 16 vCPUs, summing to 37 min.", "r²SCAN DFPT permittivity and Born charges with their ground state (44 atoms, 20 k-points, further k-points of its own for the field's response): 38 s on 16 vCPUs (AMD EPYC).", "phono3py and FourPhonon, phonon Boltzmann transport with three-phonon scattering and randomly sampled four-phonon processes, after a fit of force constants to given forces (44 atoms, 125 three-phonon q-points): 16 min on 16 vCPUs (AMD EPYC).", "Together these used 14 vCPU-hours."]}}